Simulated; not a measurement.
{"formula": "NiAu2Ga2", "space_group": "P2_1/m", "property": "relaxed structure and formation energy", "method": {"name": "r²SCAN", "program": "our DFT code", "known_error": "On alloys and other crystals with few anions or none in our tests, it missed measured formation enthalpies by 0.05 eV per atom and volumes by 1.5% on average. Its competing phases and elements may have used any of our builds. Put on one zero, their energies agreed within 0.13 meV per atom in nine of ten, but about one magnetic run in fifty ended in another state."}, "notes": ["A learned potential took the relaxation's first steps, and DFT finished it. No distortion of lower symmetry was looked for, except any that an order of spins or orbitals brings, so the crystal may be unstable against one.", "The values with spin–orbit coupling rest on a further run, with no atom moved. All the others leave it out. In our tests on six compounds, our DFT code and VASP differed by 0.01 eV per atom on average in the coupling's effect on the formation energy.", "The hull is built from a list of measured and predicted phases of these elements, in the same method. Most of those were relaxed by a learned potential and then loosely by DFT, which in a few left the potential's cell as it was.", "In our tests the cohesive energies of 22 transition metals missed by 0.4 eV per atom on average, and a compound carries its elements' errors in proportion.", "The states at the Fermi level are averaged over about 0.1 eV.", "A label such as Au1 counts that element's sites, in the structure's order.", "The formation energy is relative to ferromagnetic fcc Ni, fcc Au and α-Ga.", "Our list of phases has no other structure of this formula, so none was compared."], "structure": {"cell": {"a": 5.861, "b": 3.896, "c": 7.488, "beta": 110.95}, "sites": [["Ni", "2e", 0.019, 0.25, 0.1128], ["Au", "2e", 0.3119, 0.25, 0.4899], ["Au", "2e", 0.3182, 0.25, 0.9096], ["Ga", "2e", 0.7207, 0.25, 0.7912], ["Ga", "2e", 0.8323, 0.25, 0.3446]], "relaxed_in": "r²SCAN", "before_relaxation": {"source": "a calculated one from the Alexandria database", "space_group": "P2_1/m", "cell": {"a": 5.868, "b": 4.001, "c": 7.554, "beta": 110.46}, "sites": [["Ni", "2e", 0.0165, 0.25, 0.1116], ["Au", "2e", 0.3121, 0.25, 0.4873], ["Au", "2e", 0.3192, 0.25, 0.9085], ["Ga", "2e", 0.7266, 0.25, 0.7894], ["Ga", "2e", 0.8254, 0.25, 0.3452]]}}, "values": {"formation_energy_eV_per_atom": -0.216, "energy_above_hull_meV_per_atom": 44, "cohesive_energy_eV_per_atom": 3.65, "band_gap_eV": 0.0, "states_at_fermi_level_per_eV_per_atom": 0.35, "unenhanced_sommerfeld_coefficient_mJ_per_K2_per_mol_of_atoms": 0.82, "density_g_per_cm3": 12.31, "volume_Å3_per_atom": 15.97, "magnetic_order": "none", "formation_energy_with_spin_orbit_eV_per_atom": -0.229, "band_gap_with_spin_orbit_eV": 0.0, "states_at_fermi_level_with_spin_orbit_per_eV_per_atom": 0.35, "dimensions_of_bonding": 3, "is_polar": false, "nearest_neighbours_Å": {"Ni–Ga": 2.36, "Au–Ga": 2.61}, "neighbours": {"Ni": "4 Ga (1 at 2.36 and 3 at 2.42 Å), 2 Ni at 2.54 Å and 4 Au (1 at 2.70, 1 at 2.73 and 2 at 2.74 Å)", "Au1": "6 Ga at 2.61 to 2.82 Å, 1 Ni at 2.73 Å and 3 Au (2 at 2.91 and 1 at 3.13 Å)", "Au2": "5 Ga (2 at 2.65, 1 at 2.80 and 2 at 3.04 Å), 3 Ni (1 at 2.70 and 2 at 2.74 Å) and 3 Au (2 at 2.85 and 1 at 3.13 Å)", "Ga1": "3 Ni at 2.42 Å and 6 Au at 2.64 to 3.04 Å", "Ga2": "1 Ni at 2.36 Å and 5 Au (2 at 2.61, 1 at 2.63 and 2 at 2.65 Å)"}, "shortest_distances_of_other_pairs_Å": {"Ga–Ga": 3.13}, "lowest_mixture_of_other_formulas": [{"formula": "Ni2Ga3", "space_group": "P-3m1", "share_of_atoms": 0.5, "formation_energy_eV_per_atom": -0.426, "structure_is_from": "the Materials Project"}, {"formula": "Au3Ga2", "space_group": "Pnma", "share_of_atoms": 0.25, "formation_energy_eV_per_atom": -0.187, "structure_is_from": "Alexandria"}, {"formula": "Au", "share_of_atoms": 0.25}], "energy_above_that_mixture_meV_per_atom": 44}, "notes_on_the_results": {"notes": ["No lower state came from starting with parallel or opposed spins."]}, "run_times": {"relaxation_and_ground_state": ["The learned potential PET-OMat, first guess at the structure, which DFT may not use (10 atoms): 9 s on 4 vCPUs (Intel Xeon).", "Our DFT code, r²SCAN single point, 3 runs (10 atoms): from 15 s (60 k-points, spin-polarised) to 15 s (240 k-points, light settings) on 4 vCPUs (AMD EPYC), summing to 45 s.", "Our DFT code, r²SCAN single point, 9 runs: from 8 s (10 atoms, 560 k-points) to 31 s (20 atoms, 100 k-points, spin-polarised, light settings) on 16 vCPUs (AMD EPYC), summing to 2.3 min.", "Our DFT code, r²SCAN relaxation, 2 runs (10 atoms, 6 steps): 15 s (240 k-points) and 24 s (560 k-points) on 16 vCPUs (AMD EPYC).", "Our DFT code, r²SCAN single point with band energies (10 atoms, 270 k-points, bands at 382 k-points): 13 s on 16 vCPUs (AMD EPYC).", "Our DFT code, r²SCAN single point with density of states (10 atoms, 120 k-points, 960-point k-mesh for the density of states): 15 s on 16 vCPUs (AMD EPYC).", "Our DFT code, r²SCAN+SOC single point with density of states (10 atoms, 120 k-points, 960-point k-mesh for the density of states): 49 s on 16 vCPUs (AMD EPYC).", "Together these used 72 vCPU-minutes."]}}